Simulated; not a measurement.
{"formula": "KEuCu2F8", "space_group": "I422", "property": "magnetic ground state among collinear orders", "method": {"name": "r²SCAN+U (U = 3 eV on Cu)", "program": "dft", "known_error": "It can choose the wrong order, or give one to a crystal that really has none, and on three antiferromagnets of divalent Cu in our tests, r²SCAN with a U made the strongest coupling 1.3 to 1.9 times the measured one. Its competing phases and elements may have used any of our builds. Put on one zero, their energies agreed within 0.13 meV per atom in nine of ten, but about one magnetic run in fifty ended in another state."}, "notes": ["The moments are spins alone, and a site's is that within a sphere whose radius is about 0.4 of its atom's shortest bond.", "r²SCAN puts Eu's filled 4f levels too high, which narrows the gap of a compound of divalent Eu or closes it, and its volume can be 5% too small. It also binds trivalent Eu too weakly, by about 0.6 eV for each Eu atom beyond its usual error, in our test against measurement.", "Beside the open 4f shell of trivalent Ce, Eu or Yb, the gap in r²SCAN+U usually opens at the 4f levels, and was 4 to 8 times too narrow in our tests on five oxides."], "caution": "Some of these results are doubtful; see the notes after them.", "values": {"magnetic_order": "ferromagnetic", "kind_of_order_is_decided_in_this_method": true, "net_moment_μB_per_formula_unit": 8.0, "magnetisation_T": 0.56, "site_moments_μB": {"Eu": 5.93, "Cu": 0.79, "F": 0.04}, "list_of_orders": [{"order": "parallel spins", "energy_meV_per_magnetic_atom": 0}, {"order": "spins opposed in half of the Cu–Cu pairs at 4.00 Å and half at 5.20 Å", "energy_meV_per_magnetic_atom": 2.2}, {"order": "spins opposed in half of the Cu–Cu pairs at 4.00 Å and all at 5.20 Å", "energy_meV_per_magnetic_atom": 4.4}, {"order": "spins opposed in none of the Cu–Cu pairs at 4.00 Å and all at 5.20 Å", "energy_meV_per_magnetic_atom": 4.4}, {"order": "spins opposed in all of the Cu–Cu pairs at 4.00 Å and none at 5.20 Å", "energy_meV_per_magnetic_atom": 4.6}, {"order": "Cu opposed to Eu", "energy_meV_per_magnetic_atom": 9.3}]}, "structure": {"cell": {"a": 5.662, "c": 10.41}, "sites": [["K", "2a", 0, 0, 0], ["Eu", "2b", 0, 0, 0.5], ["Cu", "4d", 0, 0.5, 0.25], ["F", "16k", 0.1484, 0.3077, 0.6251]], "relaxed_in": "r²SCAN+U (U = 3 eV on Cu)", "starting_structure": "a calculated one, made by putting other elements into a structure from the Materials Project or the Crystallography Open Database and relaxing it with the learned potential PET-OMat"}, "ground_state": {"method": "r²SCAN+U", "program": "dft", "energy_above_hull_meV_per_atom": 18}, "notes_on_the_results": {"notes": ["By their coarse meshes of k-points, the list's energies can be several meV off.", "Its Eu has a moment of about 6 μB, which marks it as trivalent, or nearly so. The real trivalent ion has no moment in its ground state, since its orbital moment, which is left out here, cancels its spin. r²SCAN+U also puts its one empty majority-spin 4f level at or just above the Fermi level, which closes any real gap or makes it far too narrow.", "This is the lowest state found from nine collinear starts. The list's distances and energies, per Eu or Cu atom, are from rougher runs with fewer k-points, on the structure relaxed from parallel spins. With the full k-points, and relaxed only where that promised a gain, the best other state lies 2.2 meV per Eu or Cu atom higher. The list leaves out further states, from +4.4 up.", "The electrons with a U may settle in several states, and this is the lowest that a search found in this cell."]}}